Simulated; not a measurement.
{"series": "Zn in place of Ga at the dislocations of GaAs", "what_changes": "the dislocation", "about": "These values are gathered from the members' own records, and the series may have further members that aren't given here. A pair of members is compared in the methods that have both. The methods disagree on it if two put it in opposite orders, each by more than any stated margin, and it's otherwise too close to tell if one is within that margin. Signs are counted likewise. A percentage is null where the mean size is within the margin. Agreement between methods doesn't show that they're right.", "quantities": [{"quantity": "the binding energy at the best place found, with the Fermi level at mid-gap unless a note says otherwise, in eV (positive for attraction)", "methods_and_checks": ["Plane-wave PAW DFT, on periodic arrays of dislocations 1 to 4 nm apart. r²SCAN relaxed the structures, and the other methods are single points. This kind of calculation missed its small check against measurements. In Si, r²SCAN binds neutral O 44% and neutral B 90% more strongly than measured, and neutral Au 53% more weakly, though measurements average over sites. A weaker check of sites, mostly against images of nitride alloys, passed with 9 of 10: in eight cases in GaN, AlN and diamond (four from one experiment) r²SCAN puts the solute on the observed side of the core, as its size alone would, and in GaN it picks the dislocation that gathers more Al, but not the one that gathers more Mg. Binding energies in other hosts, and the charge levels, are unchecked."], "members": [{"member": "30° Shockley partial (As core)", "note": "Its charge is −1 at the core and −1 in the perfect crystal. Its record lists doubts.", "r²SCAN": 0.35, "HSE06": 0.38, "dielectric-dependent r²SCAN hybrid": 0.37}, {"member": "30° Shockley partial (Ga core)", "note": "Its charge is +1 at the core and −1 in the perfect crystal. Its record lists doubts.", "HSE06": 0.3}, {"member": "90° Shockley partial (As core; double period)", "note": "Its charge is −1 at the core and −1 in the perfect crystal. Its record lists doubts."}, {"member": "90° Shockley partial (Ga core; double period)", "note": "Its charge is +1 at the core and −1 in the perfect crystal. Its record lists doubts.", "r²SCAN": 0.15, "HSE06": 0.26}, {"member": "Frank partial of vacancy type (As core)", "note": "Its charge is +1 at the core and −1 in the perfect crystal. Its Fermi level is 58% of the way up the gap. Its record lists doubts.", "r²SCAN": 0.66, "HSE06": 0.73, "dielectric-dependent r²SCAN hybrid": 0.64}, {"member": "Frank partial of vacancy type (Ga core)", "note": "Its charge is −1 at the core and −1 in the perfect crystal. Its record lists doubts.", "r²SCAN": 0.28, "HSE06": 0.33, "dielectric-dependent r²SCAN hybrid": 0.31}, {"member": "Lomer edge dislocation (As core)", "note": "Its charge is −1 at the core and −1 in the perfect crystal. Its Fermi level is 47% of the way up the gap. In r²SCAN the clean cell would itself take up charge at that Fermi level, so the neutral line isn't the true reference there. Its record lists other doubts."}, {"member": "Lomer edge dislocation (Ga core)", "note": "Its charge is −1 at the core and −1 in the perfect crystal. Its Fermi level is 47% of the way up the gap. In r²SCAN the clean cell would itself take up charge at that Fermi level, so the neutral line isn't the true reference there. Its record lists other doubts.", "r²SCAN": 0.07, "HSE06": 0.08, "dielectric-dependent r²SCAN hybrid": 0.07}, {"member": "perfect screw dislocation (glide set)", "note": "Its charge is −1 at the core and −1 in the perfect crystal.", "r²SCAN": 0.22, "HSE06": 0.26, "dielectric-dependent r²SCAN hybrid": 0.24}, {"member": "perfect 60° dislocation (As core)", "note": "Its charge is −1 at the core and −1 in the perfect crystal. Its record lists doubts.", "r²SCAN": 0.26, "HSE06": 0.3, "dielectric-dependent r²SCAN hybrid": 0.29}, {"member": "perfect 60° dislocation (Ga core)", "note": "Its charge is −1 at the core and −1 in the perfect crystal. Its record lists doubts.", "r²SCAN": 0.32, "HSE06": 0.37, "dielectric-dependent r²SCAN hybrid": 0.34}]}]}